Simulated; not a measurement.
{"formula": "Na2BeGeO4", "space_group": "P2_1/c", "property": "large polarons", "method": {"name": "r²SCAN, by Fröhlich's model and Feynman's solution of it, from the band masses, the Born charges and the vibrations at Γ", "program": "dft", "known_error": "In our tests on six simple semiconductors and halides, the electrons' coupling lay within 20% of the value that follows from measurements in five (listed by Devreese, arXiv:cond-mat/0004497) and was half of it in CuCl (whose measured phonon we took from memory), and holes, edges of d or f bands and compounds of Pb, Bi or Po weren't tested."}, "notes": ["Masses are in electron masses, at the polar phonons' energy from each band edge, and α is the Fröhlich coupling. The model leaves out short-range forces, which can trap a carrier whatever its α.", "Here k is in the reciprocal vectors of the cell that is given.", "The remaining notes are on the crystal's structure and ground state.", "The gap in r²SCAN is typically 20 to 30% too narrow, by our tests."], "caution": "Some of these results are doubtful; see the notes after them.", "structure": {"cell": {"a": 7.221, "b": 4.996, "c": 10.088, "beta": 90.29}, "sites": [["Na", "4e", 0.0009, 0.2096, 0.3906], ["Na", "4e", 0.2606, 0.6844, 0.3627], ["Be", "4e", 0.4995, 0.6566, 0.0871], ["Ge", "4e", 0.279, 0.1557, 0.1601], ["O", "4e", 0.0517, 0.2379, 0.1222], ["O", "4e", 0.3123, 0.6882, 0.6269], ["O", "4e", 0.3142, 0.218, 0.3306], ["O", "4e", 0.4545, 0.171, 0.5747]], "relaxed_in": "r²SCAN", "starting_structure": "a calculated one from the Materials Project"}, "values": {"electron_frohlich_coupling": 2.25, "electron_polaron_binding_meV": 153, "electron_polaron_mass_m_e": 0.69, "hole_frohlich_coupling": null, "hole_polaron_binding_meV": null, "hole_polaron_mass_m_e": null, "mean_longitudinal_polar_phonon_meV": 66}, "ground_state": {"method": "r²SCAN", "program": "dft", "energy_above_hull_meV_per_atom": 0, "magnetic_order": "none"}, "notes_on_the_results": {"notes": ["ε∞ is 2.70 and ε₀ is 6.99, and 1/ε∞ − 1/ε₀, as a mean over directions, is 0.225. The longitudinal polar modes that screen most lie between 25 and 119 meV. One mean stands for them only roughly.", "Electrons, at Γ: the conductivity mass is 0.45, and α uses ⟨√m⟩² = 0.45. Summed over the polar modes, α is 2.25, and with a mean phonon of 66 meV the length √(ħ/2mω) is 11.4 Å. The polaron is bound by 153 meV, and its mass is 0.69.", "Holes, at the zone-boundary point k = (0, 0.5, 0): the conductivity mass is 5.1, and α uses ⟨√m⟩² = 5.8, over 2 bands. Summed over the polar modes, α is 8.10, and with a mean phonon of 66 meV the length √(ħ/2mω) is 3.2 Å. The polaron is bound by 652 meV, and its mass is 390. With the band's anisotropy, the coupling is taken to add to the polaron's mass as α = 9.33 would in a round band. The bands' mixing, which is left out, would make the polaron heavier. By direction and band, the masses run from about 2.3 to 13 or more, so one mass stands for them only roughly. The polaron's binding and mass are unsure, since so strongly coupled a carrier may well trap itself and hop, which a large polaron's model doesn't describe. None of these numbers for the holes counts as a value, since in r²SCAN another valley at Γ, or a flat stretch of the band, lies within 0.05 eV of their edge, and the model leaves that out."]}, "run_times": {"this_property": ["r²SCAN DFPT Γ-point phonons, permittivity and Born charges with their ground state (32 atoms, 32 k-points, further k-points of its own for the field's response): 74 s on 16 vCPUs (AMD EPYC).", "r²SCAN single point with band energies, 2 runs (32 atoms, 32 k-points, bands at 105 k-points): 18 to 20 s each on 16 vCPUs (AMD EPYC).", "r²SCAN single point with band energies, 2 runs (32 atoms, 32 k-points, bands at 5 k-points): 18 to 21 s each on 4 vCPUs (AMD EPYC).", "Together these used 32 vCPU-minutes."]}}